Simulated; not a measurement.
{"property": "XPS core-level shifts at a defect", "host": "silicon", "formula": "Si", "space_group": "Fd-3m", "defect": "Sb on a site of Si next to an interstitial N", "symbol": "Sb_Si–N_i(0)", "charge": 0, "series": ["Core-level shifts of N in silicon", "Core-level shifts of Sb in silicon", "Core-level shifts of the host's atoms around a guest on a site of Si next to an interstitial N in silicon"], "method": "Every value is calculated by DFT, and not measured, in the plane-wave PAW program VASP 6.6.1. The cell has 216 sites, on a lattice from r²SCAN in our DFT code, with one mean-value k-point, a cutoff of 410 eV and the PAW files N, Sb_d_GW and Si_GW. The start is the lowest state of this charge in an earlier search of many sites, shapes and spins, in r²SCAN and HSE06. Its relaxation is in the meta-GGA r²SCAN, as a closed shell. That state's bonds, charges and core levels are used to choose at most three atoms, within 5.5 Å of the defect. On that structure, r²SCAN, the screened hybrid HSE06 and the GGA PBEsol give each one's binding energy as the difference of two total energies (ΔSCF), without and with a whole core hole. Its electron leaves the cell, the valence electrons relax, and the atoms and the other core electrons are held. The hole has no spin, and there is no spin–orbit coupling. Such an energy holds a constant of the PAW file, so only its shift is given, from a reference in the same supercell. Our own code aligns each cell with the perfect one by its far atoms' core levels, and takes out the potential of a charged defect's images, as Kumagai and Oba's point charges (Phys. Rev. B 89, 195205) in the crystal's calculated static permittivity. The warm-ups start from neutral atoms' density, which in a charged cell draws a harmless warning from VASP's mixer (BRMIX).", "definitions": "A positive shift is to a higher binding energy. It's that between two peaks of one sample, with one Fermi level, in the limit of few defects. A defect that moves the Fermi level also moves all the peaks together, which isn't counted. A charged defect's own potential is counted, with no screening by free carriers or by a nearby defect of the other sign. The initial-state part is from the Kohn–Sham core level in the ground state, and the screening part is the rest, which is negative where the electrons screen the hole better than at the reference. The final state is the one that an SCF with a closed shell reached, and there are no satellites, widths or intensities. Few atoms lie beside a dilute defect, so a shift doesn't show that its peak could be seen. A small v is a vacancy.", "lab_check": "This method missed its lab check, whose mark was a mean miss of 25%. On 36 shifts of a host's atom with one or two known bonds changed, r²SCAN's mean miss was 0.63 eV, or 56% of the measured shifts' mean size (59% in HSE06 and 52% in PBEsol). Of the 34 that were measured at 0.3 eV or more, it gave 33 the right sign and 1 almost no shift, but it gave the smaller shift of Si–H in silicon the wrong sign. All are lines of O, C, Si, Ge or As, so no metal's line was checked, and none was measured at a lone defect in a bulk crystal. They are of the same bond at a surface, at an interface or in a film, where its strain, screening and charge differ. Our shift was too large in 13 of the 14 where our defect was charged (mostly O–H), and too small in 15 of the 22 where it was neutral. On 6 shifts between two forms of a guest, mostly in heavily doped or implanted samples, r²SCAN's mean miss was 2.55 eV (89%), with every sign right. Most of that miss is from two shifts in SiO₂ between forms of opposite charge, which it made about 2.5 times too large.", "known_error": "In our tests in r²SCAN, a cell about twice as large moved 35 shifts at 16 charged defects by a mean 0.02 eV (1.5% of their mean size) and at most 0.08, and 12 shifts at 6 neutral ones by a mean 0.04 eV (6%) and at most 0.15, at a deep defect in silicon. A cutoff of 600 eV with harder PAW files for the light elements moved 20 shifts by a mean 0.01 eV (0.7%). Like atoms' core levels in the perfect cells differ by up to 0.04 eV, and mostly by under 0.01, so a shift of under 0.1 eV means little. Searching 61 defects again, with three times the random moves, found a lower state at 7 of their 183 stable charges (4%).", "notes": ["With one k-point, atoms that should be alike beside a deep defect in silicon can differ in their places and shifts, and the most shifted of them is the one given. ", "In our tests on a few gas molecules, the frozen core of this PAW file for Si made Si 2p shifts about 10% larger than all-electron ΔSCF's in PySCF with bonds to F or Cl, and about 20% with bonds to O."], "lines": [{"line": "N 1s", "atom": "N1", "which": "the defect's own N", "neighbours_in_r²SCAN": "3 Si at 1.71 to 1.79 Å", "against": "the line of N_Si(-1) in the same crystal", "shift_eV": {"r²SCAN": -0.56, "HSE06": -0.63, "PBEsol": -0.49}, "agreement_between_methods": "The three methods agree on the sign. They span 0.14 eV, or 25% of their mean size.", "parts_in_r²SCAN_eV": {"initial_state": -0.78, "screening": 0.22}, "alignment_and_images_included_in_r²SCAN_eV": 0.27, "reference_sites_in_r²SCAN": [{"neighbours": "3 Si at 1.83 Å"}]}, {"line": "Sb 3d", "atom": "Sb2", "which": "the defect's own Sb", "neighbours_in_r²SCAN": "4 Si at 2.54 to 2.78 Å", "against": "the line of Sb_Si(+1) in the same crystal", "shift_eV": {"r²SCAN": -0.95, "HSE06": -0.97, "PBEsol": -0.86}, "agreement_between_methods": "The three methods agree on the sign. They span 0.11 eV, or 12% of their mean size.", "parts_in_r²SCAN_eV": {"initial_state": -0.9, "screening": -0.05}, "alignment_and_images_included_in_r²SCAN_eV": -0.2, "reference_sites_in_r²SCAN": [{"neighbours": "4 Si at 2.56 Å"}]}, {"line": "Si 2p", "atom": "Si5", "which": "the Si whose bonds the defect changes most, or one of several such, which is on or near a site of its own, 1.8 Å from the nearest part of the defect", "neighbours_in_r²SCAN": "1 N at 1.79 Å, 3 Si at 2.27 to 2.34 Å and 1 Sb at 2.78 Å", "against": "the line of Si in the perfect crystal", "shift_eV": {"r²SCAN": 0.38, "HSE06": 0.37, "PBEsol": 0.34}, "agreement_between_methods": "The three methods agree on the sign. They span 0.04 eV, or 11% of their mean size.", "parts_in_r²SCAN_eV": {"initial_state": 0.35, "screening": 0.03}, "alignment_and_images_included_in_r²SCAN_eV": 0.04, "reference_sites_in_r²SCAN": [{"neighbours": "4 Si at 2.36 Å"}]}], "structure_in_r²SCAN": {"shape": "One N lies between the sites, with 3 Si at 1.71 to 1.79 Å. One Sb lies on a 4-fold site of Si, with 4 Si at 2.54 to 2.78 Å. Those two atoms are 4.30 Å apart. Of the host's other atoms, these have drawn apart: Si–Si from 2.36 to 3.13 Å.", "largest_force_eV_per_Å": 0.02, "triplet_above_the_closed_shell_at_this_structure_and_k_point_eV": 0.97, "nearest_and_most_shifted_atoms": {"columns": "atom, x, y and z (Å from the defect's middle), and initial-state shift (eV; N 1s, Sb 3d and Si 2p) from its own site in the perfect crystal, or for one of the defect's own atoms from its reference", "rows": ["N1 1.480 -1.483 -0.473 -0.78", "Sb2 -1.479 1.483 0.473 -0.90", "Si3 2.636 -2.634 -1.001 +0.01", "Si4 1.016 -1.016 1.135 -0.24", "Si5 0.249 -0.245 -0.853 +0.35", "Si6 -3.049 3.048 -0.768 +0.00", "Si7 -0.090 2.935 2.084 +0.24", "Si8 -2.932 0.091 2.086 +0.24", "Si9 1.238 -4.054 -2.192 -0.25", "Si10 4.056 -1.235 -2.191 -0.26", "Si11 -1.469 -1.273 -2.073 -0.06", "Si12 -0.216 -2.637 2.193 -0.20", "Si13 2.640 0.215 2.191 -0.18", "Si14 1.273 1.476 -2.071 -0.06", "Si15 3.867 -3.865 0.623 +0.01", "Si16 -0.141 -2.631 -3.470 -0.08"]}, "references": {"N_Si(-1)": "One N lies 0.76 Å from a 4-fold site of Si, with 3 Si at 1.83 Å.", "Sb_Si(+1)": "One Sb lies on a 4-fold site of Si, with 4 Si at 2.56 Å."}, "primitive_cell_Å": ["0.0000 2.7221 -2.7221", "-2.7221 -2.7221 0.0000", "0.0000 2.7221 2.7221"], "supercell_matrix": [[-3, -6, -3], [-3, 0, 3], [-3, 0, -3]], "nearest_image_Å": 16.3}, "run_times": ["r²SCAN relaxation in VASP, with core levels and a triplet's single point, 3 runs (216 to 217 atoms): 1,503 to 1,786 s each on 16 vCPUs (AMD EPYC).", "r²SCAN relaxation of the perfect cell in VASP, with core levels and Bader charges (216 atoms): 645 s on 16 vCPUs (AMD EPYC).", "r²SCAN single point in VASP, and its Bader charges in critic2 (216 atoms): 600 s on 16 vCPUs (AMD EPYC).", "r²SCAN single points without a core hole and with each, in VASP, from a semilocal warm-up, 4 runs (216 to 217 atoms): 929 to 1,840 s each on 16 vCPUs (AMD EPYC, Intel Xeon).", "HSE06 single point without a core hole, in VASP, from a semilocal warm-up, 4 runs (216 to 217 atoms): 1,399 to 2,248 s each on 16 vCPUs (AMD EPYC).", "HSE06 single point with a core hole, in VASP, from a semilocal warm-up, 6 runs (216 to 217 atoms): 1,426 to 3,711 s each on 16 vCPUs (AMD EPYC, Intel Xeon).", "PBEsol single points without a core hole and with each, in VASP, from a semilocal warm-up, 4 runs (216 to 217 atoms): 415 to 3,169 s each on 16 vCPUs (AMD EPYC).", "PBEsol single point without a core hole, in VASP, from a semilocal warm-up (216 atoms): 205 s on 16 vCPUs (AMD EPYC)."]}